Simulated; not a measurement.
{"subject": "The resistance of narrow polycrystalline lines, built up from calculated scattering by phonons, walls and grain boundaries", "material": "TiSi2", "structure_type": "C54", "space_group": "Fddd (70)", "assumed_line": "The line is assumed, and isn't taken from a real process. It fills a rectangular trench twice as deep as it's wide, at 295 K. Any liner covers both sides and the floor, and carries no current. The conductor is pure and fully ordered. Its grains are randomly oriented, each fills the whole section, and they meet on flat boundaries at right angles to the line. Unless stated, a grain is as long as the conductor is wide, and all four walls scatter every electron diffusely. What liner a conductor really needs isn't calculated.", "method": {"phonons": "Plane-wave PAW DFT, in r²SCAN, PBEsol and LAK (the meta-GGA of Lebeda, Aschebrock and Kümmel), of which the first is the main method. Each functional that has a value relaxed the perfect crystal at 0 K, without spin–orbit coupling, and the linearised Boltzmann equation was solved with its harmonic phonons and their couplings. That leaves out thermal expansion, anharmonicity, point defects, and scattering by other electrons or by spins. The program warns that its PAW datasets aren't fitted to LAK, but in five crystals ones made in the run, with relaxed cores, changed that bulk resistivity by under 0.3%.", "walls": "The section was then solved on the bulk's Fermi surface in the relaxation-time approximation, with each state's transport time from the nearest patch of that solution. Resistivities are averaged over 192 orientations, as for long grains in series. Surface states, confinement and changes of width along the line are left out, so a conductor under 5 nm wide gets no value.", "boundaries": "A boundary's specific resistance is from its Landauer transmission at 300 K in the same functional, less the perfect crystals' ballistic resistance, on a structure that r²SCAN relaxed at its own lattice from learned potentials' proposals. The mean is over clean, asymmetric, high-angle boundaries, drawn at random from those that fit a small cell. So it has no twin, low-angle boundary or impurity, unlike a real line's. The search may have missed a boundary's lowest form. All methods share a conductor's boundaries, so their agreement leaves out that sample's error.", "sum": "That mean, divided by the grains' length, is added to the single crystals' resistivity, by Matthiessen's rule. The resistance is that sum divided by the conductor's area inside any liner. Nothing is fitted to a measurement. In a test of that rule, free electrons with four metals' paths were traced through planes of the same transmission in a 12 nm trench. The lines came out about 3 to 13% over the sum if the planes passed all angles alike, most of all copper's, and 8 to 13% under it if they were smooth thin barriers, which reflect more at grazing angles.", "runs": "The table of runs leaves out the boundaries', the faces' and any other conductor's."}, "lab_checks": {"whole_lines": "No whole line was compared with a measurement. Its parts' methods were, on some conductors, and their errors carry over, not necessarily alike in each conductor.", "bulk": "This method missed its lab check. At room temperature the main method differed from the measured phonon-limited resistivities of 10 compounds by a factor of 1.6 on average (7 too low). Studies of one compound can differ by 70%. It differed from 16 less certain values, most of which include defects' resistance, by a factor of 1.9 on average (15 too low).", "diffuse_walls": "This model passed its lab check on elemental metals' films. With diffuse faces the main method differed from 16 measured rises in resistivity of thin single-crystal films, of 6 elemental metals and nearly all from one laboratory, by 39% on average (12 too low), where our limit for passing is 50%, and gave about half of the one magnet's. It differed from 12 less certain values by a factor of 1.5 on average. An earlier study of this model missed a stricter limit on more films. Lines are unchecked. No compound has a firm check.", "elements'_general_boundaries": "This method missed its lab check. As a share of what measured polycrystals show for each boundary crossed, which is itself uncertain by up to twofold, the median resistance of three to five clean general boundaries was about 110% in Al, 30% in Cu and 30% in Ni. Against less certain measurements it was about 110% in Ag, 50% in Au and 90% in Mo. In Zn the search gave too few boundaries to compare. Earlier studies by this method missed too, as real boundaries in bulk metals resisted more than the calculated ones.", "elements'_coincidence_boundaries": "This method missed its lab check. As a share of what measured polycrystals show for each boundary crossed, which is itself uncertain by up to twofold, the median resistance of clean coincidence boundaries was about 90% in Al, 20% in Cu and 20% in Ni. Against less certain measurements it was about 50% in Au and 80% in Mo. Aluminium's coherent twin resisted 9 times as much as in its one measurement, in each of two programs. Earlier studies by this method missed too, as real boundaries in bulk metals resisted more than the calculated ones.", "compounds'_boundaries": "We found no usable measurement of the resistance of a boundary or fault in such a compound. On elemental metals' clean boundaries this method missed its lab check, as in earlier studies, since real polycrystals resisted up to several times as much."}, "our_tests": "In r²SCAN, this crystal's films and square lines of 5 to 20 nm on the Cartesian axes differ by up to 1.9% between the relaxation-time approximation and a fuller solution.", "calculated_inputs": {"r²SCAN": {"bulk_resistivity_averaged_over_directions_uOhm_cm": 11.0, "bulk's_current_weighted_mean_free_path_nm": {"along a": 11.5, "along b": 12.1, "along c": 13.5}, "boundaries_calculated": 13, "their_mean_specific_resistance_fOhm_m2": 2.06, "its_standard_error_percent": 3.4, "their_least_and_most_fOhm_m2": [1.44, 2.43]}, "PBEsol": {"bulk_resistivity_averaged_over_directions_uOhm_cm": 10.6, "bulk's_current_weighted_mean_free_path_nm": {"along a": 12.0, "along b": 12.5, "along c": 14.0}, "boundaries_calculated": 13, "their_mean_specific_resistance_fOhm_m2": 2.06, "its_standard_error_percent": 3.3, "their_least_and_most_fOhm_m2": [1.44, 2.43]}, "LAK": {"bulk_resistivity_averaged_over_directions_uOhm_cm": 10.3, "bulk's_current_weighted_mean_free_path_nm": {"along a": 12.1, "along b": 12.9, "along c": 14.3}, "boundaries_calculated": 13, "their_mean_specific_resistance_fOhm_m2": 2.03, "its_standard_error_percent": 3.4, "their_least_and_most_fOhm_m2": [1.42, 2.39]}}, "trench_widths_nm": [6, 8, 10, 12, 15, 20, 30, 50], "resistivity_with_no_liner_in_r²SCAN_by_width_uOhm_cm": {"phonons": 11.0, "walls": [15.3, 11.4, 9.11, 7.54, 5.98, 4.41, 2.86, 1.65], "boundaries": [34.3, 25.7, 20.6, 17.1, 13.7, 10.3, 6.86, 4.11], "whole": [60.6, 48.2, 40.7, 35.7, 30.7, 25.7, 20.7, 16.8]}, "resistance_by_width_Ohm_per_um": {"with no liner": {"r²SCAN": [8420, 3760, 2030, 1240, 682, 321, 115, 33.6], "PBEsol": [8370, 3740, 2020, 1230, 675, 317, 113, 32.8], "LAK": [8240, 3680, 1980, 1210, 662, 311, 111, 32.0]}, "with a 0.5 nm liner": {"r²SCAN": [12100, 4890, 2490, 1460, 775, 352, 122, 34.7], "PBEsol": [12100, 4860, 2470, 1450, 767, 348, 120, 33.9], "LAK": [11900, 4780, 2430, 1420, 753, 341, 117, 33.1]}, "with a 1 nm liner": {"r²SCAN": [null, 6610, 3130, 1750, 890, 388, 129, 35.8], "PBEsol": [null, 6580, 3110, 1740, 880, 383, 127, 35.0], "LAK": [null, 6470, 3060, 1710, 864, 376, 125, 34.2]}, "with a 2 nm liner": {"r²SCAN": [null, null, 5440, 2680, 1210, 480, 147, 38.3], "PBEsol": [null, null, 5410, 2660, 1200, 474, 144, 37.5], "LAK": [null, null, 5330, 2610, 1180, 465, 141, 36.6]}}, "in_a_12_nm_trench_with_a_1_nm_liner": {"resistance_by_the_grains'_length_Ohm_per_um": {"a third of the conductor's width": {"r²SCAN": 3540, "PBEsol": 3530, "LAK": 3470}, "the conductor's width": {"r²SCAN": 1750, "PBEsol": 1740, "LAK": 1710}, "three times the conductor's width": {"r²SCAN": 1160, "PBEsol": 1140, "LAK": 1120}, "endless": {"r²SCAN": 857, "PBEsol": 842, "LAK": 824}}, "range_across_methods_at_the_usual_length_as_percent_of_their_mean": 2.6}, "in_a_12_nm_trench_with_calculated_walls": {"method": "DFT gave the Bloch states' reflections at one face under a thin layer, which a learned potential quenched and DFT relaxed, and from those the share of their drift that a thick film loses there (1 for a diffuse face). One minus that is taken as Fuchs' specularity on all four walls of every grain, whatever their orientations, and a loss over 1 is extrapolated. That is only a rough guide, above all where the conductor is narrower than its mean free path.", "lab_check": "This method missed its lab check. The main method differed from 14 measured rises in resistivity of thin single-crystal films, of 6 elemental metals, by a factor of 1.8 on average (all too low), with a guessed roughness or cover and the other face diffuse. In the one magnet it was over fourfold too low. It differed from 12 measured effects of covering or roughening a face by a factor of 2.0 on average, and on differences between one metal's covers did hardly better than predicting none. Nearly all of those measurements are from one laboratory. No compound has a firm check. Earlier calculations of scattering at faces missed too.", "walls": [{"face": "TiSi2(001), under a thin quenched layer of SiO2", "trench_has": "no liner", "note": "That face's own record has a doubt.", "r²SCAN": {"drift_lost": 0.73, "in_each_sample": [0.67, 0.79], "whole_line's_resistance_against_that_with_diffuse_walls_percent": -6}, "PBEsol": {"drift_lost": 0.73, "in_each_sample": [0.67, 0.79], "whole_line's_resistance_against_that_with_diffuse_walls_percent": -6}, "LAK": {"drift_lost": 0.73, "in_each_sample": [0.67, 0.8], "whole_line's_resistance_against_that_with_diffuse_walls_percent": -7}}, {"face": "TiSi2(001), under a thin quenched layer of TiN", "trench_has": "a 1 nm liner", "note": "That face's own record has a doubt.", "r²SCAN": {"drift_lost": 0.73, "in_each_sample": [0.76, 0.71], "whole_line's_resistance_against_that_with_diffuse_walls_percent": -7}, "PBEsol": {"drift_lost": 0.74, "in_each_sample": [0.77, 0.71], "whole_line's_resistance_against_that_with_diffuse_walls_percent": -6}, "LAK": {"drift_lost": 0.74, "in_each_sample": [0.76, 0.72], "whole_line's_resistance_against_that_with_diffuse_walls_percent": -7}}, {"face": "TiSi2(001), under a thin quenched layer of TaN", "trench_has": "a 1 nm liner", "note": "That face's own record has a doubt.", "r²SCAN": {"drift_lost": 0.81, "in_each_sample": [0.79, 0.84], "whole_line's_resistance_against_that_with_diffuse_walls_percent": -5}, "PBEsol": {"drift_lost": 0.81, "in_each_sample": [0.79, 0.83], "whole_line's_resistance_against_that_with_diffuse_walls_percent": -5}, "LAK": {"drift_lost": 0.82, "in_each_sample": [0.78, 0.85], "whole_line's_resistance_against_that_with_diffuse_walls_percent": -5}}]}, "against_copper": {"about": "Copper's line is calculated likewise, in the same trench and functional, from 24 boundaries. Where a ratio stays near 1, a small error moves the widths a long way. Copper's calculated boundaries resist several times less than measured polycrystals imply, and some other metals' came nearer, so a comparison may well favour copper. An equal error in two conductors wouldn't cancel.", "with no liner, against copper with a 2 nm liner, in trenches of 9 to 50 nm": {"resistance_over_copper's_in_r²SCAN_by_width": [null, null, 1.88, 2.34, 2.86, 3.47, 4.21, 4.98], "trench_widths_at_which_it_resists_less_nm": {"r²SCAN": "none", "PBEsol": "none", "LAK": "none"}, "those_in_r²SCAN_if_boundaries_resisted_three_times_as_much": {"in both": "none", "in copper alone": "none"}}, "with a 0.5 nm liner, against copper with a 2 nm liner, in trenches of 9 to 50 nm": {"resistance_over_copper's_in_r²SCAN_by_width": [null, null, 2.31, 2.76, 3.25, 3.8, 4.46, 5.14], "trench_widths_at_which_it_resists_less_nm": {"r²SCAN": "none", "PBEsol": "none", "LAK": "none"}, "those_in_r²SCAN_if_boundaries_resisted_three_times_as_much": {"in both": "none", "in copper alone": "none"}}, "with a 1 nm liner, against copper with a 2 nm liner, in trenches of 9 to 50 nm": {"resistance_over_copper's_in_r²SCAN_by_width": [null, null, 2.9, 3.3, 3.73, 4.19, 4.73, 5.31], "trench_widths_at_which_it_resists_less_nm": {"r²SCAN": "none", "PBEsol": "none", "LAK": "none"}, "those_in_r²SCAN_if_boundaries_resisted_three_times_as_much": {"in both": "none", "in copper alone": "none"}}, "with no liner, against copper with a 1 nm liner, in trenches of 7 to 50 nm": {"resistance_over_copper's_in_r²SCAN_by_width": [null, 2.8, 3.22, 3.53, 3.88, 4.28, 4.78, 5.33], "trench_widths_at_which_it_resists_less_nm": {"r²SCAN": "none", "PBEsol": "none", "LAK": "none"}, "those_in_r²SCAN_if_boundaries_resisted_three_times_as_much": {"in both": "none", "in copper alone": "none"}}, "with a 1 nm liner, against copper with a 1 nm liner, in trenches of 7 to 50 nm": {"resistance_over_copper's_in_r²SCAN_by_width": [null, 4.92, 4.95, 4.99, 5.05, 5.17, 5.38, 5.69], "trench_widths_at_which_it_resists_less_nm": {"r²SCAN": "none", "PBEsol": "none", "LAK": "none"}, "those_in_r²SCAN_if_boundaries_resisted_three_times_as_much": {"in both": "none", "in copper alone": "none"}}}, "conventional_cell_by_method": {"r²SCAN": {"a_A": 4.7789, "b_A": 8.228, "c_A": 8.5215}, "PBEsol": {"a_A": 4.7604, "b_A": 8.1788, "c_A": 8.5009}, "LAK": {"a_A": 4.7937, "b_A": 8.2494, "c_A": 8.5557}}, "primitive_cell_in_r²SCAN": {"vectors_A": [[0.0, 4.114, 4.2607], [2.3894, 0.0, 4.2607], [2.3894, 4.114, 0.0]], "fractional_sites": [["Ti", 0.75, 0.75, 0.75], ["Ti", 0.5, 0.5, 0.5], ["Si", 0.0875, 0.4125, 0.0875], ["Si", 0.4125, 0.0875, 0.4125], ["Si", 0.1625, 0.8375, 0.1625], ["Si", 0.8375, 0.1625, 0.8375]]}, "run_times": ["r²SCAN relaxation of the crystal, with a search for lower electronic states, in the DFT code (6 atoms): 120 s on 16 vCPUs (AMD EPYC).", "PBEsol relaxation of the crystal, with a search for lower electronic states, in the DFT code (6 atoms): 47 s on 32 vCPUs (AMD EPYC).", "LAK relaxation of the crystal, with a search for lower electronic states, in the DFT code (6 atoms): 134 s on 32 vCPUs (AMD EPYC).", "r²SCAN phonons and phonon-limited resistivity, in the DFT code (6 atoms): 1,278 s on 32 vCPUs (AMD EPYC).", "PBEsol phonons and phonon-limited resistivity, in the DFT code (6 atoms): 833 s on 32 vCPUs (AMD EPYC).", "LAK phonons and phonon-limited resistivity, in the DFT code (6 atoms): 2,114 s on 32 vCPUs (AMD EPYC)."]}